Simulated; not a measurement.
{"formula": "K3Hg(NO2)4(NO3)", "space_group": "Pnma", "property": "Bader charges", "method": {"name": "r²SCAN, with Bader's analysis of the density", "program": "our DFT code", "known_error": "In our tests on over 100 crystals, our DFT code's and VASP's mean charges of an element differed by 0.01 e in the median, and by about 0.3 e at most, in perchlorates, where our DFT code's match a calculation with all the electrons."}, "notes": ["Sites are numbered by element in the order of the structure's list, and are given only where an element's atoms differ by 0.05 e or more.", "A Bader charge is not an oxidation state: in a salt it's usually smaller, and in an alloy it also counts how the atoms share the space.", "Our own script averages the atoms' charges, and gives any maximum of the density on a bond between two like atoms of a non-metal or metalloid to those atoms.", "The values leave out spin–orbit coupling.", "The remaining notes are on the crystal's structure and ground state.", "The gap in r²SCAN is typically 20 to 30% too narrow, by our tests."], "structure": {"cell": {"a": 12.07, "b": 10.631, "c": 9.317}, "sites": [["K", "4c", 0.0194, 0.25, 0.096], ["K", "8d", 0.1985, 0.502, 0.4401], ["Hg", "4c", 0.0928, 0.25, 0.6871], ["N", "4c", 0.2511, 0.25, 0.2399], ["N", "4c", 0.3409, 0.25, 0.6631], ["N", "4c", 0.4639, 0.25, 0.084], ["N", "8d", 0.0386, -0.0005, 0.7987], ["O", "4c", 0.0679, 0.25, 0.4232], ["O", "4c", 0.2977, 0.25, 0.3597], ["O", "4c", 0.4146, 0.25, 0.9669], ["O", "8d", 0.025, 0.0265, 0.67], ["O", "8d", 0.0798, 0.085, 0.8745], ["O", "8d", 0.2138, 0.6506, 0.1704], ["O", "8d", 0.2261, 0.1477, 0.1811]], "relaxed_in": "r²SCAN", "starting_structure": "a measured one from the Crystallography Open Database"}, "values": {"mean_charges_e": {"K": 0.9, "Hg": 0.96, "N": 0.61, "O": -0.61}, "charges_of_unlike_sites_e": {"N1": 0.89, "N2": 0.53, "N3": 0.53, "N4": 0.54}, "mean_basin_volumes_Å3": {"K": 19.8, "Hg": 20.2, "N": 9.9, "O": 15.3}}, "ground_state": {"method": "r²SCAN", "program": "our DFT code", "energy_above_hull_meV_per_atom": 107, "magnetic_order": "none"}, "run_times": {"this_property": ["Our DFT code, r²SCAN single point with Bader charges (80 atoms, 36 k-points): 2.2 min on 16 vCPUs (Intel Xeon)."]}}